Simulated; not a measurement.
{"formula": "SrWO4", "space_group": "I4_1/a", "property": "the cohesive energy, and the share of it that comes from correlation", "method": {"name": "AFQMC on cohesion, starting from the crystal as relaxed in r²SCAN", "program": "Our DFT code; VASP 6.6.1", "as_run": ["Our DFT code calculated the energy by auxiliary-field quantum Monte Carlo (AFQMC) for the structure that r²SCAN relaxed, in a supercell of 12 atoms at one k-point, with a basis made from PBEsol's orbitals. VASP carried it to the infinite crystal by the random-phase approximation (RPA) on Hartree–Fock orbitals."], "by_quantity": ["cohesive energy: AFQMC"], "in_general": "Auxiliary-field quantum Monte Carlo (AFQMC), without a constraint, in a supercell of up to 168 electrons, carried to the infinite crystal by Hartree–Fock and the random-phase approximation (RPA). It leaves out vibrations and spin–orbit coupling. Our DFT code does the random walk, with harder atomic datasets than a ground state's, at their own cutoff. VASP gives Hartree–Fock and the RPA. Our own scripts choose the supercells, extrapolate in the basis and the k-mesh, and add the parts.", "caveats": ["The error is judged from tests against measurements, the walk's noise and the supercell's shape."]}, "notes": ["Our DFT code calculated the energy by auxiliary-field quantum Monte Carlo (AFQMC) for the structure that r²SCAN relaxed, in a supercell of 12 atoms at one k-point, with a basis made from PBEsol's orbitals. VASP carried it to the infinite crystal by the random-phase approximation (RPA) on Hartree–Fock orbitals.", "All of these leave out spin–orbit coupling, which lowers a free atom of W. That would make a measured cohesive energy lower by up to 0.06 eV per atom, which the error doesn't include.", "The error is judged from tests against measurements, the walk's noise and the supercell's shape. Much of it cancels between two forms of one formula, whose corrections have differed by about 0.02 eV per atom in our runs. The walk had 247 orbitals, and was carried to a complete basis by walking with more for each electron in the same cell. The last part of that way is by a rule that we fitted on smaller crystals and free atoms. It adds 0.53 eV per atom to the crystal's energy, which the free atoms' calculated part largely cancels."], "caution": "Some of these results are doubtful; see the notes after them.", "structure": {"origin_choice": 2, "cell": {"a": 5.431, "c": 11.93}, "sites": [["Sr", "4a", 0, 0.25, 0.125], ["W", "4b", 0, 0.25, 0.625], ["O", "16f", 0.1411, 0.015, 0.7076]], "relaxed_in": "r²SCAN", "starting_structure": "a calculated one from the Materials Project"}, "values": {"cohesive_energy_by_AFQMC_in_eV_per_atom": 6.41, "correction_by_AFQMC_to_the_cohesive_energy_in_eV_per_atom": 0, "share_of_the_cohesive_energy_that_comes_from_correlation_in_%": 43}, "notes_on_the_results": {"notes": ["Cohesive energy by AFQMC: 6.41 ± 0.10 eV per atom, from free atoms that are calculated in the same way, without zero-point motion.", "r²SCAN itself gives 6.41 eV per atom, so the correction by AFQMC is 0.00 ± 0.10.", "That correction is no more than its error, so it doesn't settle whether the two methods disagree.", "On the same structure, Hartree–Fock gives 3.68 eV per atom, and with the RPA's correlation on its orbitals it gives 5.75. The walk adds 0.66 to that, since the RPA overstates the free atoms' correlation more than the crystal's. So correlation gives 43 ± 1% of the cohesive energy."], "on_the_method": {"uncertainty_of_the_calculation": {"cohesive energy": "0.1 eV per atom"}}}, "run_times": {"this_calculation": ["Our DFT code, PBEsol ground state (12 atoms, 3×3×3 k-mesh): 9 s on 4 vCPUs (Intel Xeon).", "Our DFT code, free-projection AFQMC energy with its PBEsol orbitals (12 atoms, 1 k-point, 76 correlated electrons, 247 orbitals, statistical error of 1.6 meV per atom): 33 min on 32 vCPUs (Intel Xeon).", "Our DFT code, free-projection AFQMC energy with its PBEsol orbitals (12 atoms, 1 k-point, 76 correlated electrons, 456 orbitals, statistical error of 1.7 meV per atom): 49 min on 60 vCPUs (AMD EPYC)."]}}